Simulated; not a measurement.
{"formula": "NiRuPt6", "space_group": "C2/m", "property": "plasma frequency and Fermi velocity", "method": {"name": "r²SCAN", "program": "The DFT code and BoltzTraP2 26.3.1", "known_error": "In our tests on 28 metals, its plasma frequencies missed the measured ones by 13% in the median and were mostly too high, most of all in the magnets Fe and FeSn, at 1.7 and 2.6 times the measured."}, "notes": ["BoltzTraP2 interpolated the bands from 10918 irreducible k-points. The sums over the Fermi surface are at 300 K, without spin–orbit coupling. The plasma frequency is Drude's, unscreened. All electrons are taken to have one mean free path λ, which isn't calculated. Correlations that make electrons heavier are left out.", "These are the figures of the magnetic order that is given, and can change much with that order.", "The remaining notes are on the crystal's structure and ground state.", "The magnetic orders were compared without spin–orbit coupling, which is strong on Ru, and can change which is lowest.", "r²SCAN can give a metal moments that are too large, or that the real one lacks, and can choose the wrong order."], "structure": {"cell": {"a": 8.703, "b": 3.883, "c": 7.802, "beta": 116.91}, "sites": [["Ni", "2a", 0, 0, 0], ["Ru", "2c", 0, 0, 0.5], ["Pt", "4i", 0.2491, 0, 0.3715], ["Pt", "4i", 0.2531, 0, 0.8786], ["Pt", "4i", 0.5002, 0, 0.2499]], "relaxed_in": "r²SCAN", "starting_structure": "a calculated one from the Alexandria database"}, "values": {"plasma_frequency_eV": 4.41, "rms_fermi_velocity_1e5_m_per_s": 3.18, "resistivity_times_mean_free_path_1e-16_ohm_m2": 9.43, "lowest_plasma_frequency_eV": 4.29, "highest_plasma_frequency_eV": 4.47, "resistivity_times_mean_free_path_along_best_axis_1e-16_ohm_m2": 9.14, "resistivity_times_mean_free_path_along_worst_axis_1e-16_ohm_m2": 9.83, "spin_polarisation_of_current_percent": 14}, "ground_state": {"method": "r²SCAN", "program": "dft", "energy_above_hull_meV_per_atom": 36, "magnetic_order": "ferromagnetic"}, "notes_on_the_results": {"notes": ["The plasma frequency is 4.47 eV along b, 4.46 at 4° from [10−1] and 4.29 at 3° from [101], with a root mean square of 4.41.", "The resistivity times λ is 9.14 × 10⁻¹⁶ Ω m² along b, 9.36 at 5° from c and 9.83 at 5° from the normal to the bc plane, with a harmonic mean of 9.43.", "The mean plasma frequency is 3.32 eV for the majority spin and 2.90 eV for the minority spin, which add in squares. In these sums the two spins have 0.61 and 0.46 states per eV and atom, with root-mean-square velocities of 3.18 and 3.19 × 10⁵ m/s. With one relaxation time, the current's spin polarisation is 14%, in favour of the majority spin."]}, "run_times": {"this_property": ["r²SCAN single point with band energies, 39 runs (8 atoms, 810 k-points, spin-polarised): from 26 s (bands at 496 k-points) to 48 s (bands at 466 k-points) on 16 vCPUs (AMD EPYC), summing to 25 min.", "BoltzTraP2, band interpolation and Boltzmann transport, 3 runs (8 atoms): from 13 s (17 bands, 163 irreducible k-points) to 18 s (18 bands, 1,363 irreducible k-points) on 4 vCPUs (AMD EPYC), summing to 45 s.", "BoltzTraP2, band interpolation and Boltzmann transport, 2 runs (8 atoms, 18 bands): 68 s (3,727 irreducible k-points) and 7.0 min (10,918 irreducible k-points) on 32 vCPUs (AMD EPYC).", "Together these used 11 vCPU-hours."]}}